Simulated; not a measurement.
{"formula": "Ca5LaIn6", "space_group": "Cmmm", "property": "optical response and colour of a metal", "method": {"name": "r²SCAN", "program": "dft", "known_error": "In our tests on 21 metals, its reflectance near 633 nm missed the measured one by 4 percentage points in the median, but by 19 to 28 in copper, TiN and AuAl₂, and in an earlier test by 38 in VN."}, "notes": ["The spectrum is that of independent particles, without local fields or spin–orbit coupling. The free electrons' damping isn't calculated, but taken as 0.1 eV. The transitions between bands are smeared by 0.1 eV, and their lifetimes, which would smooth peaks and dips, are left out.", "A reflectance is a flat surface's at normal incidence, and the colour is that of its mirror reflection in daylight. They and ε are means over polarisations. The film is free-standing and has that mean ε, and the sunlight is AM1.5G. The sphere is far smaller than the wavelength, and a value for a range is a mean over photon energy. The dip is the lowest clear local minimum from 390 to 750 nm, and its place is only rough.", "r²SCAN misplaces the f levels of La, so the transitions from or to them are unreliable.", "The lowest plasmon is taken as the first energy at which ε₁ rises through zero with an ε₂ under 2, or under 5 if that zero is sharp. The strongest peak of energy loss can lie far higher. Over 8 eV ε₁ often grazes zero, so the plasmon can be many eV wide, and another zero could have counted. Its energy hasn't been tested against measurement."], "values": {"unscreened_plasma_energy_of_free_electrons_eV": 4.56, "least_unscreened_plasma_energy_over_polarisations_eV": 4.24, "polarisation_of_plasmon_and_onset": "along b", "lowest_plasmon_eV": 10.63, "interband_onset_eV": null, "reflectance_percent": {"450 nm": 61, "550 nm": 58, "633 nm": 61, "650 nm": 62}, "permittivity_at_633_nm": {"ε1": -7.4, "ε2": 16}, "dip_in_reflectance": {"wavelength_nm": 570, "reflectance_percent": 57}, "interband_ε2": {"0.5 eV": 55, "0.75 eV": 30, "1 eV": 22, "1.25 eV": 20, "1.5 eV": 22, "2 eV": 15, "3 eV": 8.4, "5 eV": 4.2}, "plasmonic_quality_−ε1/ε2_at_633_nm": 0.46, "colour_CIELAB": {"L*": 81, "a*": 1, "b*": -2, "C*": 2}, "sunlight_absorbed_by_an_opaque_piece_percent": 36, "daylight_through_a_10_nm_film_percent": 27, "width_of_hyperbolic_range_eV": 0.0, "absorption_of_a_small_sphere_in_water_um2_per_um3": {"400 to 700 nm": 20, "700 to 1350 nm": 6.2}, "mean_interband_ε2_from_800_to_2500_nm": 27}, "structure": {"cell": {"a": 5.481, "b": 16.457, "c": 7.659}, "sites": [["Ca", "2a", 0, 0, 0], ["Ca", "4i", 0, 0.3346, 0], ["Ca", "4j", 0, 0.3305, 0.5], ["La", "2d", 0, 0, 0.5], ["In", "4l", 0, 0.5, 0.2421], ["In", "8n", 0, 0.1683, 0.2406]], "relaxed_in": "r²SCAN", "starting_structure": "a calculated one from the Alexandria database"}, "ground_state": {"method": "r²SCAN", "program": "dft", "energy_above_hull_meV_per_atom": 6, "magnetic_order": "none"}, "notes_on_the_results": {"notes": ["The free electrons' plasma energy is 4.56 eV (4.6 along a, 4.8 along b and 4.2 along c). The plasmon is given for light polarised along b, where the crystal conducts best. With the transitions between bands, the lowest plasmon lies at 10.63 eV, where that polarisation's ε₁ rises through zero and ε₂, with the free electrons' part, is 0.42.", "Up to 8 eV, the mean ε₂ of the transitions between bands has a local peak of 2.5 at 7.5 eV. For light polarised along b, the ε₂ of the transitions between bands is already over 1 at 0.3 eV, the lowest energy that is looked at, so no onset is given. A clear window, in which it stays under 1 just above the plasmon, is looked for only where the plasmon lies under 5 eV.", "The absorption of a small sphere of it in water has no strong, clear peak between 0.5 and 5 eV, but rises to 108 μm² per μm³ by 5 eV. The sphere's plasmon needs ε₁ near −3.5 and a small ε₂."]}, "run_times": {"this_property": ["r²SCAN single point with independent-particle optics (12 atoms, 200 k-points, 100-point k-mesh for the optics, 203 bands, k·p interpolation between the k-points): 3.1 min on 4 vCPUs (AMD EPYC)."]}}